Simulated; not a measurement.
{"what": "The passage of one Si atom through monolayer h-BN with a 21.8° tilt boundary of pentagons and heptagons, with B–B bonds.", "series": ["Non-metal atoms through monolayer h-BN with a 21.8° tilt boundary of pentagons and heptagons, with B–B bonds (the atom changes)", "Si atoms through openings in monolayer h-BN (the opening changes)"], "method": "Plane-wave PAW DFT in VASP 6.6.1, with Gaussian smearing of 0.01 eV, and a correction of the energy for the cell's dipole. Structures, and every value that names no other method, are from r²SCAN+rVV10 on Γ alone, at its own lattice constant. Structures, paths and vibrations are on quicker settings (450 eV, coarser grids and softer datasets), and the values under energies are single points at 500 eV. At each minimum and top the next lower total moment was tried too. So was the next higher, if the free guest and the empty sheet have that much, if moments were opposed, or if the gap for turning a spin was under 1.2 eV. Where a low-lying state had two or more unpaired electrons on separate atoms, one start with those opposed was tried as well. The values of HSE06+D3(BJ), rev-vdW-DF2, RPBE+D3(0) are single points at those structures, from r²SCAN+rVV10's lowest spin state and any of another total within 0.4 eV, and not their own minima or saddles. D3 is added by the library dftd3, with no three-body term. The periodic cell is neutral, with one guest, and the sheet free-standing, with no substrate or field. Spin is collinear, with no spin–orbit coupling. Energies are static, with no zero-point or thermal terms, except where they say so.", "search": "The learned potential PET-MAD-S 1.6 proposed the structures: it dropped the atom on up to ten spots of each face (or of one, where they're alike) and put it at 16 random places in the sheet, all within 2.3 Å of the defect's middle, and relaxed 5 ways through, of which 1 had its minima relaxed in DFT. The minima and tops given here were then relaxed in r²SCAN+rVV10, with every atom free and the cell fixed, by our own optimiser. A hop's images were roughly relaxed across it, each with a spring to its proposed place, and its saddle was then converged with no spring. A saddle's order was tested only in the guest's own vibrations. The atom was also dropped into the widest channel in r²SCAN+rVV10 itself, and straight over the potential's best landing if that lay within the sheet and no other drop had reached it. The path is the lowest over all those hops, which may be joined through copies by symmetry. Hops that looked far lower than the highest weren't climbed. No path was tried on which the atom stays behind in place of one of the sheet's, or carries one away, so a lower route may exist.", "lab_check": "This kind missed its only measured barrier: r²SCAN+rVV10 gives 4.2 eV for H through flat graphene, four times the 1.0 eV that one lab infers for it (Sun et al., arXiv:1912.09220), perhaps of another process. H's binding to graphene is within 3% of a value inferred from its lifetime on graphite, and Si's bond in graphene's vacancy within 4% of its imaged length. Six of seven observed sites or moments are right. The exception is H on h-BN, which is seen on B in a thin film, and here rests unbonded. Nothing is checked for the chalcogenides, or for a barrier at a defect.", "known_errors": "The search can miss a lower path or minimum. Two random cases that were searched again, harder and from another seed, gave the same within 1 meV, which is too few to say how often. The cell's size is still untested for atoms. The other functionals are at the main one's lattice constant, so part of their spread is strain. In graphene and h-BN, RPBE gains about 0.8 eV for each Å by which the sheet's bonds lengthen in all, which can be most of a low barrier, and rev-vdW-DF2 a third of that. ", "definitions": "A minimum counts if the guest has pulled none of the sheet's atoms from its place and lies within 3.1 Å of the defect's axis, or else only where no other was found. A landing is the lowest such one that an atom dropped from that side relaxed into, which can lie within the sheet, or any lower one on the paths at over 0.5 Å from the middle on that side, if the way from there has the same top. A barrier is the path's top over that landing, so it leaves out the energy to get away again afterwards. The binding energy is the free atom's and the empty sheet's, less that of the deepest minimum that counts, which needn't lie on the path. A height is over the sheet's middle plane, as that lies about the atom. ", "empty_sheet": {"cell": "B48N48", "lattice_constant_A": 2.498, "faces_are_alike": false, "widest_straight_channel_radius_to_the_nuclei_A": 1.59, "buckling_A": 2.22, "cell_moment_muB": 0, "gap_between_the_cells_levels_at_Γ_eV": {"r²SCAN+rVV10": 3.36, "HSE06+D3(BJ)": 4.17}, "about": "The cell holds two opposed boundaries, 9.7 Å apart. Its sides were relaxed beforehand in another program (our DFT code), and scaled to this lattice constant. The second boundary has the other element's like bonds, and the gap can be its."}, "free_atom_moment_muB": {"r²SCAN+rVV10": 2.0, "HSE06+D3(BJ)": 2.0, "rev-vdW-DF2": 2.0, "RPBE+D3(0)": 2.0}, "outcome": "In r²SCAN+rVV10 the top lies 0.7 eV over the free atom, so a landed atom leaves the sheet more easily than it passes, unless leaving has as high a barrier, which wasn't calculated.", "energies": {"barrier_from_above_eV": {"r²SCAN+rVV10": 2.16, "HSE06+D3(BJ)": 2.29, "rev-vdW-DF2": 2.11, "RPBE+D3(0)": 2.07}, "barrier_from_below_eV": {"r²SCAN+rVV10": 2.08, "HSE06+D3(BJ)": 2.34, "rev-vdW-DF2": 2.01, "RPBE+D3(0)": 1.65}, "binding_energy_eV": {"r²SCAN+rVV10": 1.46, "HSE06+D3(BJ)": 1.45, "rev-vdW-DF2": 1.61, "RPBE+D3(0)": 1.58}, "top_over_the_free_atom_eV": {"r²SCAN+rVV10": 0.7, "HSE06+D3(BJ)": 0.85, "rev-vdW-DF2": 0.5, "RPBE+D3(0)": 0.49}, "deepest_minimum_over_an_adatom_on_the_perfect_sheet_eV": {"r²SCAN+rVV10": -0.72, "HSE06+D3(BJ)": -0.67, "rev-vdW-DF2": -0.84, "RPBE+D3(0)": -0.92}, "top_over_an_adatom_on_the_perfect_sheet_eV": {"r²SCAN+rVV10": 1.45, "HSE06+D3(BJ)": 1.63, "rev-vdW-DF2": 1.27, "RPBE+D3(0)": 1.15}}, "agreement": {"barrier_from_above": "The 4 functionals span 0.22 eV (10% of r²SCAN+rVV10's value), and agree on the sign.", "binding_energy": "The 4 functionals span 0.16 eV (11% of r²SCAN+rVV10's value), and agree on the sign.", "top_over_the_free_atom": "The 4 functionals span 0.36 eV (51% of r²SCAN+rVV10's value), and agree on the sign."}, "the_guest's_vibrations_per_cm": {"about": "Harmonic, and negative where imaginary. The sheet is held still, so the top's lowest, which is taken as the one along the path, can be real. Those under about 100, or 200 for H, are within the noise.", "at_the_landing_from_above": [127, 278, 403], "at_the_top": [141, 543, 635]}, "what_zero_point_energy_would_add_to_the_barrier_eV": 0.02, "rates": {"about": "Passages a second of an atom at the upper landing, by harmonic transition-state theory with no tunnelling: the prefactor times exp(−barrier/kT). The prefactor has only the guest's own vibrations and zero-point energy, with the sheet held still and soft or imaginary modes taken as at least 50 cm⁻¹, so it's rough, by a factor of ten or more. It leaves out getting away on the far side, and the atom's leaving, pairing or etching the sheet by easier ways.", "at_25_C": {"log10_of_the_prefactor_per_s": 11.9, "log10_of_the_rate_per_s": {"r²SCAN+rVV10": -24.6, "HSE06+D3(BJ)": -26.8, "rev-vdW-DF2": -23.7, "RPBE+D3(0)": -23.1}, "spread_in_decades": 3.7}, "at_400_C": {"log10_of_the_prefactor_per_s": 12.1, "log10_of_the_rate_per_s": {"r²SCAN+rVV10": -4.1, "HSE06+D3(BJ)": -5.1, "rev-vdW-DF2": -3.7, "RPBE+D3(0)": -3.4}, "spread_in_decades": 1.6}}, "landing_from_above": {"height_A": 2.15, "nearest_neighbours_A": {"B": [2.0, 2.0]}, "moment_in_the_guest's_paw_sphere_muB": 0.0, "guest_bader_charge_e": 0.9, "largest_move_of_a_sheet_atom_A": 0.53, "cell_moment_muB": 0, "gap_between_the_cells_levels_at_Γ_eV": {"r²SCAN+rVV10": 1.59, "HSE06+D3(BJ)": 2.37}}, "landing_from_below": {"height_A": -1.64, "nearest_neighbours_A": {"N": [2.07, 2.08], "B": [2.19, 2.2, 2.2]}, "moment_in_the_guest's_paw_sphere_muB": 0.0, "guest_bader_charge_e": 0.81, "largest_move_of_a_sheet_atom_A": 0.33, "cell_moment_muB": 0, "gap_between_the_cells_levels_at_Γ_eV": {"r²SCAN+rVV10": 2.32, "HSE06+D3(BJ)": 2.97}}, "top_of_the_path": {"height_A": -0.08, "nearest_neighbours_A": {"N": [1.71], "B": [1.89, 1.96, 2.09]}, "moment_in_the_guest's_paw_sphere_muB": 0.0, "guest_bader_charge_e": 1.95, "largest_move_of_a_sheet_atom_A": 1.53, "sheet_bonds_opened": ["B–B from 1.66 to 2.56 Å", "B–N from 1.52 to 2.93 Å"], "cell_moment_muB": 0, "gap_between_the_cells_levels_at_Γ_eV": {"r²SCAN+rVV10": 2.51, "HSE06+D3(BJ)": 3.14}, "energy_of_deforming_the_sheet_alone_eV": 9.12}, "path": {"about": "From above to below, in r²SCAN+rVV10 on the quicker settings. Energies count from the landing from above, and the images' include the smearing's entropy. Images are only roughly relaxed, on springs, and can lie a few per cent over a saddle. Of two humps in a hop that mirror each other only one was climbed.", "steps": [{"minimum_eV": 0.0, "height_A": 2.15, "nearest_neighbours_A": {"B": [2.0, 2.0]}}, {"hop": "not climbed, as it looked far lower than the highest"}, {"minimum_eV": 0.03, "height_A": 1.63, "nearest_neighbours_A": {"N": [1.78], "B": [2.0]}}, {"hop": "climbed", "top_eV": 2.14, "images_height_A": [1.63, 1.4, 1.1, 1.0, 0.79, 0.5, -0.08, -0.6, -0.92, -1.23, -1.47, -1.64, -1.85, -2.07, -2.16], "images_eV": [0.03, 0.25, 0.99, 1.46, 2.09, 2.06, 2.14, 1.83, 1.38, 1.03, 0.93, 0.96, 1.08, 0.73, 0.64], "images_cell_moment_muB": [0.0, 0.0, 0.0, 0.0, 0.0, 0.0, 0.0, 0.0, 0.0, 0.0, 0.0, 0.0, 0.0, 2.0, 2.0], "its_dips_relaxed": [{"minimum_eV": 0.91, "height_A": -1.52, "nearest_neighbours_A": {"N": [1.8], "B": [1.96]}}]}, {"minimum_eV": 0.64, "height_A": -2.16, "nearest_neighbours_A": {"N": [2.12]}}, {"hop": "not climbed, as it looked far lower than the highest"}, {"minimum_eV": 0.51, "height_A": -2.07, "nearest_neighbours_A": {"N": [2.08], "B": [2.37]}}, {"hop": "climbed", "top_eV": 0.66, "images_height_A": [-2.07, -1.97, -1.89, -1.63, -1.72, -1.67, -1.64], "images_eV": [0.51, 0.58, 0.67, 0.66, 0.65, 0.23, 0.11], "images_cell_moment_muB": [2.0, 0.0, 0.0, 0.0, 0.0, 0.0, 0.0]}, {"minimum_eV": 0.11, "height_A": -1.64, "nearest_neighbours_A": {"N": [2.07, 2.08], "B": [2.19, 2.2, 2.2]}}], "crosses_this_far_from_the_axis_A": 0.4}, "structures": {"about": "Cartesian positions in Å, from r²SCAN+rVV10, of the guest and then of 30 of the sheet's atoms about its way.", "cell": [[13.246, 0.0, 0.0], [0.0, 19.322, 0.0], [0.0, 0.0, 14.0]], "empty": ["N 2.84 1.18 1.13", "B 0.93 -3.14 0.42", "B 1.44 0.83 1.06", "B 1.44 -0.83 1.06", "N 0.45 -1.79 0.73", "B 3.67 0.00 1.07", "N 2.84 -1.18 1.12", "N 2.35 -3.44 0.37", "B 3.33 -2.42 0.67", "B -0.96 -1.41 0.69", "N -3.78 -1.18 1.12", "B -3.30 -2.42 0.67", "N -1.87 -2.55 0.50", "B -2.95 0.00 1.06", "N -1.51 0.00 0.83", "N -3.78 1.18 1.13", "B -3.30 2.42 0.67", "N 5.11 0.00 0.83", "N 0.00 -4.19 0.12", "B -1.41 -3.88 0.18", "N -1.87 2.55 0.50", "B -1.41 3.88 0.18", "N 0.45 1.79 0.73", "B -0.96 1.41 0.69", "B -5.18 -0.83 1.06", "B -5.18 0.83 1.06", "B 0.93 3.14 0.42", "N 0.00 4.19 0.12", "N 2.35 3.44 0.37", "B 3.33 2.42 0.67"], "landing_from_above": ["Si 0.84 0.00 3.13", "N 2.85 1.20 1.30", "B 0.94 -3.10 0.30", "B 1.41 1.06 1.53", "B 1.41 -1.06 1.53", "N 0.46 -1.77 0.71", "B 3.65 0.00 1.20", "N 2.85 -1.20 1.30", "N 2.36 -3.40 0.29", "B 3.32 -2.38 0.66", "B -0.95 -1.41 0.69", "N -3.77 -1.18 1.17", "B -3.29 -2.40 0.65", "N -1.87 -2.52 0.43", "B -2.94 0.00 1.14", "N -1.49 0.00 0.93", "N -3.77 1.18 1.17", "B -3.29 2.40 0.65", "N 5.08 0.00 0.86", "N 0.00 -4.14 -0.03", "B -1.40 -3.85 0.08", "N -1.87 2.52 0.44", "B -1.40 3.85 0.08", "N 0.46 1.77 0.71", "B -0.95 1.41 0.69", "B -5.18 -0.83 1.10", "B -5.18 0.83 1.10", "B 0.94 3.10 0.30", "N 0.00 4.14 -0.03", "N 2.36 3.40 0.29", "B 3.32 2.38 0.66"], "landing_from_below": ["Si 2.37 0.00 -0.87", "N 2.84 1.13 0.80", "B 0.91 -3.16 0.46", "B 1.39 0.79 0.93", "B 1.39 -0.79 0.94", "N 0.41 -1.84 0.77", "B 3.75 0.00 0.82", "N 2.84 -1.13 0.81", "N 2.35 -3.46 0.39", "B 3.34 -2.44 0.56", "B -0.97 -1.43 0.74", "N -3.78 -1.18 1.14", "B -3.30 -2.43 0.71", "N -1.88 -2.57 0.55", "B -2.94 0.00 1.08", "N -1.51 0.00 0.86", "N -3.78 1.18 1.13", "B -3.30 2.43 0.70", "N 5.19 0.00 0.80", "N -0.01 -4.22 0.18", "B -1.41 -3.91 0.24", "N -1.88 2.57 0.54", "B -1.41 3.91 0.23", "N 0.41 1.84 0.76", "B -0.97 1.43 0.73", "B -5.17 -0.83 1.07", "B -5.17 0.83 1.06", "B 0.91 3.16 0.45", "N -0.01 4.22 0.16", "N 2.35 3.46 0.37", "B 3.34 2.44 0.54"], "top_of_the_path": ["Si -0.19 -0.35 1.26", "N 2.67 1.05 0.73", "B 1.12 -3.65 1.23", "B 1.22 0.93 0.83", "B 1.50 -1.31 2.03", "N 0.70 -2.56 2.03", "B 3.55 -0.07 1.02", "N 2.86 -1.28 1.53", "N 2.50 -3.68 0.83", "B 3.39 -2.53 1.02", "B -0.66 -2.14 1.66", "N -3.63 -1.10 1.26", "B -3.17 -2.48 1.11", "N -1.79 -2.95 1.35", "B -2.94 0.23 1.38", "N -1.56 0.64 1.54", "N -3.86 1.33 1.18", "B -3.40 2.63 0.83", "N 5.03 -0.02 0.79", "N 0.09 -4.55 0.74", "B -1.34 -4.23 0.84", "N -2.00 2.98 0.89", "B -1.49 4.17 0.30", "N 0.36 2.11 0.99", "B -1.08 1.95 1.19", "B -5.08 -0.79 1.05", "B -5.21 0.88 0.97", "B 0.88 3.35 0.49", "N -0.06 4.40 0.18", "N 2.30 3.48 0.22", "B 3.21 2.36 0.41"]}, "run_times": ["r²SCAN+rVV10 relaxations of the perfect sheet's unit in VASP, at eight lattice constants (2 atoms): 412 s on 8 vCPUs (AMD EPYC).", "r²SCAN+rVV10 relaxation in VASP, with any trials of other spin states, 15 runs (96 to 97 atoms): 360 to 10,544 s each on 16 vCPUs (AMD EPYC, Intel Xeon).", "a search for resting places and paths, by the learned potential PET-MAD-S 1.6 (97 atoms): 1,055 s on 8 vCPUs (AMD EPYC).", "r²SCAN+rVV10 relaxation of one image across its path, in VASP, 32 runs (97 atoms): 633 to 4,763 s each on 16 vCPUs (AMD EPYC, Intel Xeon).", "r²SCAN+rVV10 search for a saddle in VASP, with the guest's vibrations and any trials of other spin states there, 4 runs (97 atoms): 1,284 to 3,156 s each on 16 vCPUs (AMD EPYC).", "r²SCAN+rVV10 search for the lowest crossing of two spin states, in VASP, 2 runs (97 atoms): 3,493 to 16,039 s each on 16 vCPUs (AMD EPYC).", "r²SCAN+rVV10 search for a saddle in VASP, which didn't settle (97 atoms): 15,156 s on 16 vCPUs (Intel Xeon).", "single points in VASP, with any trials of other spin states, by r²SCAN+rVV10, rev-vdW-DF2, RPBE+D3(0), 4 runs (96 to 97 atoms): 443 to 1,839 s each on 16 vCPUs (AMD EPYC).", "single points in VASP, with any trials of other spin states, by r²SCAN+rVV10, HSE06+D3(BJ), 4 runs (96 to 97 atoms): 632 to 1,595 s each on 32 vCPUs (AMD EPYC, Intel Xeon).", "single points in VASP, with any trials of other spin states, by r²SCAN+rVV10 (96 atoms): 402 s on 16 vCPUs (AMD EPYC).", "the guest's vibrations by finite differences, in r²SCAN+rVV10, in VASP (97 atoms): 536 s on 16 vCPUs (AMD EPYC).", "single points in VASP, with any trials of other spin states, by r²SCAN+rVV10, rev-vdW-DF2, RPBE+D3(0) (1 atoms): 407 s on 8 vCPUs (AMD EPYC).", "single points in VASP, with any trials of other spin states, by r²SCAN+rVV10, HSE06+D3(BJ) (1 atoms): 368 s on 8 vCPUs (AMD EPYC).", "single points in VASP, with any trials of other spin states, by r²SCAN+rVV10 (1 atoms): 328 s on 8 vCPUs (AMD EPYC)."]}